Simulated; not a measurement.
{"formula": "Hf2Pt9Sn", "space_group": "P4/mmm", "property": "relaxed structure and formation energy", "method": {"name": "r²SCAN", "program": "our DFT code", "known_error": "On alloys and other crystals with few anions or none in our tests, it missed measured formation enthalpies by 0.05 eV per atom and volumes by 1.5% on average. Its competing phases and elements may have used any of our builds. Put on one zero, their energies agreed within 0.13 meV per atom in nine of ten, but about one magnetic run in fifty ended in another state."}, "notes": ["A learned potential took the relaxation's first steps, and DFT finished it. No distortion of lower symmetry was looked for, except any that an order of spins or orbitals brings, so the crystal may be unstable against one.", "The values with spin–orbit coupling rest on a further run, with no atom moved. All the others leave it out. In our tests on six compounds, our DFT code and VASP differed by 0.01 eV per atom on average in the coupling's effect on the formation energy.", "The hull is built from a list of measured and predicted phases of these elements, in the same method. Most of those were relaxed by a learned potential and then loosely by DFT, which in a few left the potential's cell as it was.", "In our tests the cohesive energies of 22 transition metals missed by 0.4 eV per atom on average, and a compound carries its elements' errors in proportion.", "The states at the Fermi level are averaged over about 0.1 eV.", "A label such as Pt1 counts that element's sites, in the structure's order.", "The formation energy is relative to hcp Hf, fcc Pt and grey Sn.", "Our list of phases has no other structure of this formula, so none was compared.", "r²SCAN puts grey tin, the reference for Sn, about 0.1 eV per atom too far below white tin, the metal (against the real difference in Mehl et al., arXiv:2010.07168). So a metal's formation energy can be about 0.1 eV too high for each Sn atom, as our fit to measured intermetallics also finds, with a wide scatter. That changes its energy above the hull only where elemental Sn is a competing phase."], "structure": {"cell": {"a": 4.011, "c": 12.06}, "sites": [["Hf", "2g", 0, 0, 0.3338], ["Pt", "1c", 0.5, 0.5, 0], ["Pt", "2e", 0, 0.5, 0.5], ["Pt", "2h", 0.5, 0.5, 0.3346], ["Pt", "4i", 0, 0.5, 0.1713], ["Sn", "1a", 0, 0, 0]], "relaxed_in": "r²SCAN", "before_relaxation": {"source": "a calculated one from the Alexandria database", "space_group": "P4/mmm", "cell": {"a": 4.036, "c": 12.159}, "sites": [["Hf", "2g", 0, 0, 0.3342], ["Pt", "1c", 0.5, 0.5, 0], ["Pt", "2e", 0, 0.5, 0.5], ["Pt", "2h", 0.5, 0.5, 0.3349], ["Pt", "4i", 0, 0.5, 0.1721], ["Sn", "1a", 0, 0, 0]]}}, "values": {"formation_energy_eV_per_atom": -0.908, "energy_above_hull_meV_per_atom": 0, "cohesive_energy_eV_per_atom": 6.5, "band_gap_eV": 0.0, "states_at_fermi_level_per_eV_per_atom": 0.19, "unenhanced_sommerfeld_coefficient_mJ_per_K2_per_mol_of_atoms": 0.44, "density_g_per_cm3": 19.1, "volume_Å3_per_atom": 16.17, "magnetic_order": "none", "formation_energy_with_spin_orbit_eV_per_atom": -0.876, "band_gap_with_spin_orbit_eV": 0.0, "states_at_fermi_level_with_spin_orbit_per_eV_per_atom": 0.17, "dimensions_of_bonding": 3, "is_polar": false, "nearest_neighbours_Å": {"Hf–Pt": 2.8, "Pt–Pt": 2.81, "Pt–Sn": 2.84}, "neighbours": {"Hf": "12 Pt (4 at 2.80 and 8 at 2.84 Å) [cuboctahedron]", "Pt1": "4 Sn at 2.84 Å and 8 Pt at 2.88 Å [cuboctahedron]", "Pt2": "8 Pt (4 at 2.83 and 4 at 2.84 Å) and 4 Hf at 2.84 Å [cuboctahedron]", "Pt3": "8 Pt (4 at 2.81 and 4 at 2.83 Å) and 4 Hf at 2.84 Å [cuboctahedron]", "Pt4": "2 Hf at 2.80 Å, 8 Pt (2 at 2.81, 4 at 2.84 and 2 at 2.88 Å) and 2 Sn at 2.88 Å [cuboctahedron]", "Sn": "12 Pt (4 at 2.84 and 8 at 2.88 Å) [cuboctahedron]"}, "lowest_mixture_of_other_formulas": [{"formula": "Hf4Pt15Sn", "space_group": "P4/mmm", "share_of_atoms": 0.556, "formation_energy_eV_per_atom": -1.005, "structure_is_by_analogy": true}, {"formula": "HfPt6Sn", "space_group": "P4/mmm", "share_of_atoms": 0.444, "formation_energy_eV_per_atom": -0.784, "structure_is_from": "Alexandria"}], "energy_above_that_mixture_meV_per_atom": -1}, "notes_on_the_results": {"notes": ["The relaxed crystal is itself among the listed phases, one from Alexandria.", "No lower state came from starting with parallel spins."]}, "run_times": {"relaxation_and_ground_state": ["The learned potential PET-MAD, first guess at the structure, which DFT may not use (12 atoms): 12 s on 4 vCPUs (AMD EPYC).", "Our DFT code, r²SCAN single point, 5 runs (12 atoms): from 12 s (50 k-points, spin-polarised) to 28 s (432 k-points) on 4 vCPUs (AMD EPYC), summing to 94 s.", "Our DFT code, r²SCAN relaxation (12 atoms, 243 k-points, 4 steps): 11 s on 16 vCPUs (AMD EPYC).", "Our DFT code, r²SCAN single point with band energies (12 atoms, 256 k-points, bands at 115 k-points): 16 s on 16 vCPUs (AMD EPYC).", "Our DFT code, r²SCAN single point with density of states (12 atoms, 147 k-points, 1,176-point k-mesh for the density of states): 12 s on 16 vCPUs (AMD EPYC).", "Our DFT code, r²SCAN+SOC single point with density of states (12 atoms, 147 k-points, 1,176-point k-mesh for the density of states): 38 s on 16 vCPUs (AMD EPYC).", "Together these used 28 vCPU-minutes."]}}